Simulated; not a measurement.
{"material": "amorphous SiO₂/largely crystalline HfO₂ with an oxide layer of 50% Ba and 50% Li", "family": "dipole layers between amorphous silica and largely crystalline hafnia", "design": {"dopant": "Li", "codopant": "Ba", "share": 50}, "added_cations_1e14_per_cm2": {"Ba": 3.63, "Li": 3.63}, "method": "Learned potentials made this structure. NEP89 quenched the two films, and PET-MAD relaxed them, and then, with every mass set to 25 u, melted the middle of the stack at 5000 K, held it at 3200 K for 4.5 ps, cooled it to 1400 K in 9 ps and then to 100 K, and relaxed it. r²SCAN at 500 eV (PAW, Γ point, dipole correction) then relaxed it for up to 12 steps, towards 0.12 eV/Å. Atoms tagged 0 stayed where the potentials put them, and those tagged 2 moved as one body. The undoped stacks' and crystalline oxides' values were calculated beforehand in the DFT code, with the same PAW files. A threshold shift is the vacuum step of a blank, which is the same stack with a layer of HfO₂, less this stack's.", "check_against_measurements": "This method missed its check: for six elements, differences between mean shifts were 0.32 V off, where 0.25 was allowed and predicting no change gives 0.44. That supports a large change's direction, and not its size. The other quantities are unchecked. No measured shift was compared for Ba. No measured shift was compared for Li.", "limits": "There is no silicon channel, gate metal or fixed charge, and the layer was put at the interface by hand. The potentials have no explicit long-range electrostatics. PET-MAD's energies favour large dipoles more than r²SCAN's do, so it probably exaggerates differences between layers. The slab's free faces can set its gap. The melt's height is fixed by an assumed volume for each oxide, which the added thickness mostly repeats.", "note": "This is one small glass. Its step scatters from glass to glass by 0.6 to 1.2 V, depending on the layer, so only the mean of many is a prediction. A state's shares are as the DFT code divides it among the atoms, and another division would give other shares.", "zero_of_the_shifts": "The blank only adds HfO₂ to HfO₂, which should shift nothing, yet its vacuum step lies 0.26 ± 0.05 V from that of the stack with no layer, for an unknown cause. So the zero of these shifts is unsure by about that much, and those from the blank were mostly more negative than the measured ones.", "threshold_shift_of_all_cells_V": {"mean": -1.158, "standard_error": 0.077, "cells": 126, "mean_from_the_stack_with_no_layer": -0.893}, "r2SCAN": {"vacuum_step_hafnia_less_silica_eV": -0.744, "slab_gap_eV": 4.018, "highest_filled_state_shares": {"O": 0.95, "Si": 0.0, "Hf": 0.03, "Li": 0.01, "Ba": 0.01}, "lowest_empty_state_shares": {"O": 0.53, "Si": 0.07, "Hf": 0.29, "Li": 0.02, "Ba": 0.08}, "threshold_shift_V": -0.749, "largest_force_left_eV_per_angstrom": 0.307, "dopants": {"Ba": {"effective_coordination_number": 5.14, "oxygen_bond_angstrom": 2.628, "share_of_its_oxygens_on_Si": 0.37, "share_of_its_oxygens_on_Hf": 0.63}, "Li": {"effective_coordination_number": 2.56, "oxygen_bond_angstrom": 1.938, "share_of_its_oxygens_on_Si": 0.18, "share_of_its_oxygens_on_Hf": 0.82}}, "Si_O_Si_bridges": 46, "oxygens_on_one_Si": 5, "O_O_bonds": 0}, "HSE06_on_that_structure": {"vacuum_step_hafnia_less_silica_eV": -0.851, "slab_gap_eV": 4.982}, "structure_from_the_learned_potentials": {"cell_angstrom": [10.5, 10.5, 29.0], "elements": "O Si Si O O Si Si O O Si O O Si O O O O O Si O O O O O O O O O Si O O Si O O O Si Si O O O Si O O O Si O O Si O O Si Si Si O Si O O O O Si O O Si Si Si O Si Si O O O O Hf Hf O Hf Hf O O O Hf Hf O O O O O O O O O O Hf O O O Hf Hf Hf O O O O O O Hf O Hf O O O O O O O O O Hf Hf Hf O O O Hf O O O Hf O O Hf Hf Hf O O Hf O O Hf O O Hf O Hf O Li Li O O Ba O Li Ba O O Li Ba Ba", "tags": "10001011111010010011000010101010111011110000100001011100011010100010011012111211221212221212222112122111222112121122222121111112121121222211112211111111111111", "positions_angstrom": [[0.138, 0.078, 10.23], [2.773, 7.508, 6.311], [5.548, 6.995, 7.115], [3.584, 1.217, 8.056], [3.069, 0.708, 10.568], [3.217, 6.475, 8.821], [9.982, 5.074, 10.815], [5.728, 3.889, 13.717], [4.864, 9.676, 9.369], [5.412, 9.542, 13.107], [7.621, 2.669, 9.39], [2.497, 7.604, 7.91], [3.176, 1.109, 12.107], [8.548, 8.969, 6.153], [0.393, 4.509, 6.889], [0.782, 8.845, 12.186], [6.854, 7.806, 7.627], [10.115, 5.268, 9.252], [4.242, 0.602, 9.396], [4.935, 8.115, 12.302], [9.142, 8.653, 8.723], [6.147, 5.694, 6.353], [2.276, 0.732, 5.923], [8.913, 0.657, 7.69], [3.699, 2.694, 12.349], [10.33, 0.14, 5.546], [1.551, 0.874, 12.548], [8.212, 4.478, 7.597], [0.396, 10.38, 11.825], [4.796, 1.503, 5.773], [8.506, 4.957, 11.558], [2.027, 4.667, 6.843], [2.906, 6.873, 10.361], [9.375, 0.102, 12.435], [5.232, 1.793, 9.96], [0.05, 9.358, 9.143], [6.039, 3.127, 9.594], [4.147, 0.099, 12.961], [6.729, 10.256, 12.424], [2.399, 7.234, 12.678], [6.69, 4.342, 7.054], [7.545, 0.778, 5.429], [4.416, 7.71, 6.158], [2.776, 3.269, 6.433], [7.953, 0.592, 11.741], [5.593, 3.934, 8.196], [2.401, 5.958, 5.875], [9.656, 5.201, 7.705], [9.346, 6.672, 7.094], [7.964, 2.199, 12.057], [8.824, 0.057, 6.158], [4.903, 3.918, 12.342], [1.506, 7.496, 11.236], [0.827, 8.128, 9.872], [1.202, 10.078, 6.251], [2.55, 5.073, 8.331], [4.798, 6.534, 8.475], [10.376, 3.544, 11.344], [5.749, 3.999, 10.952], [6.364, 1.635, 6.186], [0.426, 6.189, 11.558], [6.475, 1.238, 7.769], [8.938, 3.49, 12.293], [3.366, 1.736, 6.54], [7.773, 1.135, 8.752], [0.888, 9.844, 7.841], [3.955, 6.914, 12.964], [8.456, 7.984, 7.419], [6.737, 3.186, 5.941], [4.111, 5.367, 12.384], [7.874, 0.275, 10.138], [1.851, 8.677, 5.657], [4.889, 2.969, 19.499], [4.541, 2.182, 23.145], [1.089, 6.08, 18.368], [0.995, 3.838, 19.366], [1.026, 7.758, 19.532], [2.79, 1.034, 23.569], [3.154, 7.427, 19.629], [8.189, 8.365, 17.464], [2.788, 10.1, 22.041], [6.293, 10.098, 22.04], [9.545, 7.526, 19.708], [4.54, 3.435, 21.563], [0.884, 9.169, 18.209], [6.293, 8.725, 23.51], [9.791, 8.724, 23.521], [8.051, 8.687, 21.558], [9.061, 10.218, 19.501], [2.788, 6.286, 23.57], [6.245, 9.874, 19.948], [4.541, 0.711, 21.754], [9.788, 4.844, 22.046], [8.04, 5.963, 21.75], [6.291, 1.033, 23.568], [1.989, 1.42, 15.729], [7.808, 8.598, 19.489], [4.54, 7.433, 23.142], [2.076, 5.646, 16.683], [1.032, 8.687, 21.558], [8.043, 3.437, 21.561], [0.179, 2.021, 19.141], [5.964, 4.74, 19.936], [1.564, 3.759, 17.323], [1.039, 0.714, 21.753], [2.787, 4.846, 22.048], [4.539, 5.96, 21.755], [8.572, 1.848, 19.016], [0.879, 6.043, 15.237], [6.292, 3.475, 23.516], [3.323, 1.953, 18.678], [8.042, 0.714, 21.75], [3.294, 4.278, 15.475], [9.892, 4.673, 19.992], [1.039, 3.436, 21.566], [2.786, 8.726, 23.51], [6.29, 6.285, 23.568], [8.042, 2.181, 23.143], [6.29, 4.847, 22.045], [5.279, 4.333, 15.652], [4.541, 8.685, 21.558], [6.492, 1.97, 19.058], [5.166, 2.4, 16.166], [5.24, 7.733, 16.093], [8.681, 3.341, 17.776], [5.945, 7.362, 19.156], [5.767, 9.079, 14.6], [8.042, 7.433, 23.141], [2.874, 10.049, 19.985], [9.786, 3.473, 23.519], [9.644, 9.672, 17.327], [4.452, 9.059, 19.347], [1.037, 7.434, 23.142], [6.351, 6.013, 16.15], [9.787, 6.281, 23.57], [9.79, 10.095, 22.043], [9.79, 1.03, 23.571], [1.038, 5.961, 21.754], [4.446, 5.946, 19.126], [3.816, 6.62, 17.168], [8.495, 0.827, 17.249], [3.174, 2.494, 16.762], [2.79, 3.476, 23.521], [1.039, 2.18, 23.148], [9.425, 3.688, 13.78], [1.67, 0.691, 19.183], [6.351, 1.191, 17.158], [10.296, 9.633, 15.479], [4.611, 4.236, 17.858], [10.016, 2.425, 15.882], [4.801, 9.213, 17.376], [4.953, 8.175, 10.249], [1.608, 4.344, 13.355], [4.185, 6.875, 14.551], [2.933, 4.604, 19.931], [1.469, 10.354, 15.032], [9.736, 7.615, 14.158], [8.115, 5.583, 18.382]]}, "structure_after_r2SCAN": {"cell_angstrom": [10.5, 10.5, 29.0], "elements": "O Si Si O O Si Si O O Si O O Si O O O O O Si O O O O O O O O O Si O O Si O O O Si Si O O O Si O O O Si O O Si O O Si Si Si O Si O O O O Si O O Si Si Si O Si Si O O O O Hf Hf O Hf Hf O O O Hf Hf O O O O O O O O O O Hf O O O Hf Hf Hf O O O O O O Hf O Hf O O O O O O O O O Hf Hf Hf O O O Hf O O O Hf O O Hf Hf Hf O O Hf O O Hf O O Hf O Hf O Li Li O O Ba O Li Ba O O Li Ba Ba", "tags": "10001011111010010011000010101010111011110000100001011100011010100010011012111211221212221212222112122111222112121122222121111112121121222211112211111111111111", "positions_angstrom": [[0.124, 0.078, 10.218], [2.773, 7.508, 6.311], [5.548, 6.995, 7.115], [3.584, 1.217, 8.056], [3.108, 0.596, 10.542], [3.217, 6.475, 8.821], [9.943, 5.073, 10.804], [5.625, 3.861, 13.68], [4.901, 9.639, 9.266], [5.391, 9.493, 13.122], [7.63, 2.668, 9.374], [2.497, 7.604, 7.91], [3.18, 1.057, 12.069], [8.548, 8.969, 6.153], [0.393, 4.509, 6.889], [0.776, 8.841, 12.158], [6.854, 7.806, 7.627], [10.115, 5.268, 9.252], [4.267, 0.558, 9.365], [4.941, 8.08, 12.28], [9.142, 8.653, 8.723], [6.147, 5.694, 6.353], [2.276, 0.732, 5.923], [8.913, 0.657, 7.69], [3.686, 2.648, 12.25], [10.33, 0.14, 5.546], [1.546, 0.909, 12.461], [8.212, 4.478, 7.597], [0.401, 10.382, 11.814], [4.796, 1.503, 5.773], [8.481, 4.987, 11.576], [2.027, 4.667, 6.843], [2.901, 6.894, 10.345], [9.379, 0.128, 12.425], [5.243, 1.757, 9.941], [0.05, 9.358, 9.143], [6.039, 3.1, 9.579], [4.157, 0.072, 12.938], [6.737, 10.196, 12.441], [2.418, 7.224, 12.661], [6.69, 4.342, 7.054], [7.545, 0.778, 5.429], [4.416, 7.71, 6.158], [2.776, 3.269, 6.433], [7.928, 0.57, 11.745], [5.593, 3.934, 8.196], [2.401, 5.958, 5.875], [9.656, 5.201, 7.705], [9.346, 6.672, 7.094], [7.902, 2.186, 12.041], [8.824, 0.057, 6.158], [4.864, 3.885, 12.281], [1.51, 7.505, 11.233], [0.82, 8.121, 9.86], [1.202, 10.078, 6.251], [2.55, 5.073, 8.331], [4.798, 6.534, 8.475], [10.285, 3.512, 11.254], [5.767, 3.968, 10.929], [6.364, 1.635, 6.186], [0.412, 6.184, 11.528], [6.475, 1.238, 7.769], [8.89, 3.472, 12.258], [3.366, 1.736, 6.54], [7.773, 1.135, 8.752], [0.888, 9.844, 7.841], [3.974, 6.843, 12.921], [8.456, 7.984, 7.419], [6.737, 3.186, 5.941], [4.06, 5.324, 12.246], [7.854, 0.27, 10.135], [1.851, 8.677, 5.657], [4.61, 2.693, 19.324], [4.072, 1.954, 22.943], [0.701, 5.967, 18.116], [0.548, 3.611, 19.143], [0.658, 7.665, 19.242], [2.321, 0.805, 23.367], [2.706, 7.203, 19.362], [7.218, 8.25, 17.167], [2.319, 9.871, 21.839], [5.824, 9.87, 21.838], [9.079, 7.515, 18.995], [4.071, 3.206, 21.361], [0.506, 9.067, 17.897], [5.824, 8.497, 23.308], [9.322, 8.496, 23.319], [7.582, 8.458, 21.356], [8.541, 10.004, 19.28], [2.319, 6.058, 23.368], [5.746, 9.716, 19.734], [4.072, 0.482, 21.552], [9.319, 4.616, 21.844], [7.571, 5.734, 21.548], [5.822, 0.805, 23.366], [1.77, 0.918, 15.879], [7.196, 8.37, 19.299], [4.071, 7.204, 22.94], [1.784, 5.413, 16.522], [0.563, 8.458, 21.356], [7.574, 3.208, 21.359], [-0.123, 1.743, 19.045], [5.551, 4.534, 19.758], [1.274, 3.503, 17.155], [0.57, 0.485, 21.55], [2.318, 4.617, 21.846], [4.07, 5.732, 21.553], [8.32, 1.576, 18.71], [0.765, 5.957, 15.01], [5.823, 3.246, 23.314], [3.14, 1.601, 18.508], [7.574, 0.485, 21.547], [2.947, 4.04, 15.293], [9.484, 4.516, 19.802], [0.57, 3.207, 21.364], [2.317, 8.497, 23.307], [5.821, 6.056, 23.366], [7.574, 1.952, 22.941], [5.821, 4.618, 21.843], [4.932, 4.278, 15.559], [4.072, 8.457, 21.356], [6.277, 1.869, 18.776], [4.895, 2.288, 15.954], [5.262, 7.642, 16.13], [8.66, 3.082, 17.504], [5.469, 7.174, 19.016], [5.706, 9.019, 14.619], [7.573, 7.204, 22.939], [2.296, 9.733, 19.779], [9.317, 3.244, 23.317], [9.047, 9.224, 17.217], [3.945, 8.858, 19.156], [0.568, 7.205, 22.94], [6.156, 5.746, 16.186], [9.318, 6.052, 23.368], [9.322, 9.866, 21.841], [9.321, 0.801, 23.368], [0.569, 5.733, 21.552], [4.007, 5.681, 18.945], [3.597, 6.284, 16.956], [8.198, 0.532, 16.98], [2.921, 2.24, 16.623], [2.321, 3.247, 23.319], [0.57, 1.951, 22.946], [9.43, 3.626, 13.726], [1.329, 0.487, 18.838], [6.125, 1.12, 16.813], [9.871, 9.217, 15.46], [4.222, 3.946, 17.733], [9.867, 1.903, 15.563], [4.205, 8.962, 17.201], [4.929, 8.188, 10.25], [1.573, 4.273, 13.17], [4.336, 6.667, 14.469], [2.456, 4.398, 19.722], [1.236, 9.636, 16.06], [9.585, 7.403, 13.866], [7.72, 5.234, 18.198]]}, "run_times": ["melt and quench of 2 cells with the learned potential PET-MAD, 64 runs (158 atoms): 1,966 to 4,964 s each on 4 vCPUs (AMD EPYC, Intel Xeon).", "r²SCAN relaxation, 126 runs (158 atoms): 101 to 1,729 s each on 16 vCPUs (AMD EPYC, Intel Xeon).", "HSE06 single point, 4 runs (158 atoms): 410 to 620 s each on 16 vCPUs (AMD EPYC)."]}